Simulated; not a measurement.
{"film": "amorphous AlN", "gas": "HF", "bond": "Al–N", "reaction": "Al–N + HF → Al–F + H–N", "method": "Plane-wave PAW DFT in VASP 6.6.1, at Γ, in fixed periodic cells with one molecule and no spin. The learned potential PET-MAD, with D3(BJ), proposed paths from each bond's roomiest sides, chose the bonds that DFT repeats, and chose the optimiser's steps. r²SCAN+rVV10 converged every minimum and saddle on its own forces at 400 eV, and relaxed down both sides of each saddle. Vibrations, and the energies that an outcome or a doubt quotes, are also at those settings. The other energies are single points at those structures, at 600 eV and with harder PAW datasets for most non-metals, in r²SCAN+rVV10, r²SCAN, rev-vdW-DF2 and PBE0-D3(BJ), of which the last three may prefer other structures. The top and the products were also tried as a triplet and with opposed spins, in r²SCAN+rVV10.", "cells": "The film is modelled by 6 periodic cells, with no surface, which were chosen from 12 for a low energy and a wide gap. First the learned potential PET-MAD-S 1.6 quenched them from the melt at a median of about 100 K/ps, with springs to keep hot anions from pairing. r²SCAN, in an earlier build of our DFT code, then aged each by keeping whichever of over 100 local disturbances lowered it, and r²SCAN+rVV10 relaxed it to zero stress. This record uses 3 of them, with their atoms relaxed again in VASP.", "atoms_in_a_cell": {"Al": 54, "N": 54}, "check_against_measurements": "These reactions missed our check against the literature, which is thin, and covers only H₂O and H₂ at Si–O, Ge–O, Si–Si and Si–N. With zero-point energies, r²SCAN+rVV10's lowest energies of reaction were 0.5 to 1.6 eV under four measured enthalpies, in silica, a sodium silicate and amorphous silicon, with one sign right. That mean error of 1.1 eV, or 530% of their size, misses both our first mark of 35% and the looser 0.3 eV that replaced it. Looking afterwards, we found each measured value between our lowest and typical ones, so these quickly made cells' most strained bonds are probably weaker than those that such measurements see. Only two of three measured orders were right, as H₂ came out harder to free from silicon than from its nitride. Two barriers met their mark of 25% on average, which says little: H₂'s release from silicon was 36% too high, and SiO₂'s typical barrier for H₂O matched a value that a model only extrapolates from the growth of cracks.", "known_errors": "In 14 such reactions of small molecules, all four functionals put the top too low against CCSD(T), by 0.16 to 0.23 eV on average (12 to 18%). So their agreement doesn't bound the error, and a rate may be 10³ to 10⁴ times too high at 25 °C, though tunnelling would raise the true one. Their energies of reaction were 0.03 to 0.05 eV off (4 to 8%). At 26 bonds in films, none of them a sulphide or selenide, our second DFT code agreed in r²SCAN+rVV10 to about 0.01 eV (1 to 2%). So did a 2×2×2 mesh, but for In₂O₃ and silicon's Si–Si, where it was 0.05 to 0.08 eV higher (3 to 13%). The search can miss the molecule's lowest pose near a bond, which leaves a barrier too low. The rest is by the learned potential. In a cell twice as wide, tops moved by 0.05 eV on average (3%) and products by 0.08 eV (13%), mostly down. The choice of random bonds leaves a typical value unsure by about 0.2 eV (11% of a top, and 27% of an energy of reaction), and a lowest value depends on these cells' few most strained bonds. The search is less sure in a film with a metal. In three of six such cases, twice the effort found a top or products 0.3 to 0.4 eV lower (about half the lowest values' mean size). It moved medians by up to 0.4 eV (45% of their mean size) for H₂O, and by up to 1.9 eV (160%) for HBr in Al₂O₃, so a large molecule's typical values in a dense film mean little.", "definitions": "The molecule H–Y splits across one of the film's bonds M–X, to give M–Y and X–H. Here M is Al, X is N, and Y is the molecule's F. At a metal, Y usually ends among several cations, of which M is only one and needn't be the nearest, so a film's different bonds can give much the same products. Energies over the free gas include the strain of making room in a cell of fixed volume, which a surface would spare, and which can outweigh the bonds' own energies in a dense film or for a large molecule. The molecule reacts alone, inside the film. A second molecule, a surface, a charge or a radical can lower the barrier greatly. Other reactions, as where H goes to an atom that isn't bonded to M, weren't searched, and may be easier or end lower. These products too may lie lower once they have moved further apart. The top is the path's highest saddle, and the barrier counts from the lowest minimum found before it, which is usually the intact molecule near the bond or bound to M. Its way through the film to that minimum isn't included, and may be the slower step. The potential also proposed other forms of the molecule and of the products near the path's two ends, and the ways between those and the path weren't followed. The energy of reaction is that of the products' lowest form found. Where the film relaxed lower once the gas was taken away, energies count from that. Rates are for one bond, by harmonic transition-state theory, with no tunnelling or back reaction. Only the molecule, M, X and X's own H vibrate, none more softly than 60 cm⁻¹. A prefactor goes with the barrier as given, and so holds the zero-point term. The rate at 1 bar is the rate once there times the chance that a molecule is there, in equilibrium with an ideal gas, and free energies have each gas at 1 bar. The film needn't last at these temperatures.", "search": "The cells have 648 such bonds. The potential searched 24 at random, and 24 more whose tops or products were their cell's lowest in a quicker look at the rest. At the random ones it found the molecule falling apart once it was put there at 13, products that didn't last at 8 and the molecule splitting at another bond first at 3. Those counts aren't DFT's.", "summary_eV": {"the lowest top over the free gas": {"note": "Of the 6 bonds studied, the molecule falls apart with no barrier once it's put there at 3 and falls apart from a start with the bond already open at 3. The lowest start from which it falls apart lies about 0.0 eV over the free gas, in r²SCAN+rVV10."}, "the barrier at the bond with the lowest top": {"note": "Of the 6 bonds studied, the molecule falls apart with no barrier once it's put there at 3 and falls apart from a start with the bond already open at 3."}, "the lowest energy of reaction": {"r²SCAN+rVV10": -2.73, "r²SCAN": -2.58, "rev-vdW-DF2": -2.23, "PBE0-D3(BJ)": -2.69, "note": "M and X stay bonded."}, "a typical top over the free gas": {"note": "Of the 3 typical bonds studied, the molecule falls apart from a start with the bond already open at 1 and falls apart with no barrier once it's put there at 2."}, "a typical barrier": {"note": "None is given at a metal, where it would mostly measure dragging a bound molecule from another cation to a crowded bond."}, "a typical energy of reaction": {"r²SCAN+rVV10": -0.12, "r²SCAN": 0.05, "rev-vdW-DF2": 0.16, "PBE0-D3(BJ)": -0.07, "note": "It's over 3 bonds. The potential found a path of this reaction's own at only 13 of 24 random bonds. M and X stay bonded at 2 of them."}}, "methods_agree_on": {"the sign of the lowest energy of reaction": true, "the sign of a typical energy of reaction": false, "the order of their energies of reaction": true}, "bonds": [{"cell": 1, "atoms_M_and_X": [12, 69], "chosen_for": "low products", "outcome": "Once put beside the bond, the molecule falls apart with no barrier. It was let go from a structure that the potential had relaxed with the molecule held together, which is no minimum, and which r²SCAN+rVV10 at 400 eV puts about 0.6 eV over the free gas. The products' lowest form is 0.20 eV under the path's own end. M and X stay bonded in the products.", "over_the_free_gas_and_the_bare_film_eV": {"products": {"r²SCAN+rVV10": -2.73, "r²SCAN": -2.58, "rev-vdW-DF2": -2.23, "PBE0-D3(BJ)": -2.69}}, "r²SCAN+rVV10": {"zero-point_energies_to_add_eV": {"products": 0.14}, "bare_film": {"M's_neighbours_Å": "N 1.86, N 1.94, N 1.95, N 2.09", "X's_neighbours_Å": "Al 1.86, Al 1.93, Al 2.03, Al 2.40", "angles_at_X_from_M_degrees": [94, 101, 139], "distances_Å": {"M–X": 1.86}, "Bader_charges": {"M": 2.39, "X": -2.36}, "gap_at_Γ_eV": {"r²SCAN+rVV10": 2.92, "PBE0-D3(BJ)": 4.45}}, "products": {"distances_Å": {"M–X": 1.96, "M–Y": 1.89, "Y–H": 3.3, "X–H": 1.03}, "Bader_charges": {"M": 2.44, "X": -2.0, "Y": -0.94, "H": 0.36}, "Y's_neighbours_Å": "Al 1.78, Al 1.89, Al 2.39", "other_bonds_changed": {"made": {"Al–F(Y)": 1}}, "gap_at_Γ_eV": {"r²SCAN+rVV10": 3.11, "PBE0-D3(BJ)": 4.63}}, "atoms_about_M_in_the_products_Å": "Al(M) 0.00 0.00 0.00; F(Y) 1.63 -0.83 -0.48; N(X) -0.15 0.43 -1.90; N -0.15 -1.58 1.17; N -2.02 -0.03 0.15; N 1.29 1.37 0.88; H(H) -1.16 0.23 -1.89; Al -1.74 -0.87 1.84; Al 2.63 0.22 1.42; Al -0.44 2.34 -2.16; Al -2.90 -1.18 -1.06; Al 3.05 -0.13 -1.31; Al 0.19 -0.52 -3.61; N 1.17 -3.65 -0.61; N 3.99 0.10 0.25; Al 1.94 -2.99 -2.20; N -2.21 2.56 -2.51; N -3.26 -0.41 -2.74; N 3.33 -1.72 -2.30; Al -2.63 1.12 -3.56; N -1.20 0.41 -4.61", "rates": {"25 °C": {"free_energy_of_reaction_eV": -2.17}, "400 °C": {"free_energy_of_reaction_eV": -1.55}, "900 °C": {"free_energy_of_reaction_eV": -0.76}}}}, {"cell": 1, "atoms_M_and_X": [12, 94], "chosen_for": "a low top", "outcome": "With the bond already open, the molecule falls apart. It was let go from a structure that the potential had relaxed with the molecule held together, which is no minimum, and which r²SCAN+rVV10 at 400 eV puts about 0.5 eV over the free gas. ", "over_the_free_gas_and_the_bare_film_eV": {"products": {"r²SCAN+rVV10": -2.2, "r²SCAN": -2.06, "rev-vdW-DF2": -1.7, "PBE0-D3(BJ)": -2.18}}, "r²SCAN+rVV10": {"zero-point_energies_to_add_eV": {"products": 0.13}, "bare_film": {"M's_neighbours_Å": "N 1.86, N 1.94, N 1.95, N 2.09", "X's_neighbours_Å": "Al 1.85, Al 1.91, Al 1.93, Al 2.09", "angles_at_X_from_M_degrees": [107, 107, 130], "distances_Å": {"M–X": 2.09}, "Bader_charges": {"M": 2.39, "X": -2.4}, "gap_at_Γ_eV": {"r²SCAN+rVV10": 2.92, "PBE0-D3(BJ)": 4.45}}, "products": {"distances_Å": {"M–X": 3.41, "M–Y": 1.89, "Y–H": 2.1, "X–H": 1.02}, "Bader_charges": {"M": 2.4, "X": -2.0, "Y": -0.93, "H": 0.36}, "Y's_neighbours_Å": "Al 1.75, Al 1.89", "other_bonds_changed": {"made": {"Al–N": 1, "Al–F(Y)": 1}}, "gap_at_Γ_eV": {"r²SCAN+rVV10": 2.95, "PBE0-D3(BJ)": 4.48}}, "atoms_about_M_in_the_products_Å": "Al(M) 0.00 0.00 0.00; N 0.24 0.85 -1.57; N -1.77 0.34 0.55; F(Y) 1.87 -0.28 0.07; N 0.14 -1.20 1.55; H(H) 1.57 1.27 1.45; Al -1.41 -0.45 2.25; Al -0.09 -2.70 0.49; Al -2.61 -0.76 -0.71; N -1.48 -2.29 -0.82; Al 3.33 0.32 -0.69; N(X) 2.21 2.06 1.59; N 1.53 -3.23 -0.19; Al 2.24 3.12 0.01; Al 2.27 -2.54 -1.78; N 3.64 -1.23 -1.79; N 2.69 -0.36 3.28; Al 3.58 0.94 2.42; N 4.39 0.54 0.79; Al 1.60 3.07 2.99; N 0.95 1.92 4.29; N 3.07 3.95 3.46", "rates": {"25 °C": {"free_energy_of_reaction_eV": -1.65}, "400 °C": {"free_energy_of_reaction_eV": -1.05}, "900 °C": {"free_energy_of_reaction_eV": -0.27}}}}, {"cell": 1, "atoms_M_and_X": [23, 102], "chosen_for": "being typical", "outcome": "With the bond already open, the molecule falls apart. It was let go from a structure that the potential had relaxed with the molecule held together, which is no minimum, and which r²SCAN+rVV10 at 400 eV puts about 2.1 eV over the free gas. The products' lowest form is 0.23 eV under the path's own end.", "over_the_free_gas_and_the_bare_film_eV": {"products": {"r²SCAN+rVV10": -0.56, "r²SCAN": -0.4, "rev-vdW-DF2": -0.21, "PBE0-D3(BJ)": -0.51}}, "r²SCAN+rVV10": {"zero-point_energies_to_add_eV": {"products": 0.15}, "bare_film": {"M's_neighbours_Å": "N 1.87, N 1.92, N 1.99, N 2.01", "X's_neighbours_Å": "Al 1.92, Al 1.94, Al 1.99, Al 2.11", "angles_at_X_from_M_degrees": [102, 103, 126], "distances_Å": {"M–X": 1.99}, "Bader_charges": {"M": 2.41, "X": -2.39}, "gap_at_Γ_eV": {"r²SCAN+rVV10": 2.92, "PBE0-D3(BJ)": 4.45}}, "products": {"distances_Å": {"M–X": 3.29, "M–Y": 1.77, "Y–H": 3.17, "X–H": 1.03}, "Bader_charges": {"M": 2.43, "X": -1.96, "Y": -0.94, "H": 0.3}, "Y's_neighbours_Å": "Al 1.77, Al 1.89, Al 2.41", "other_bonds_changed": {"made": {"Al–F(Y)": 1}}, "gap_at_Γ_eV": {"r²SCAN+rVV10": 3.01, "PBE0-D3(BJ)": 4.53}}, "atoms_about_M_in_the_products_Å": "Al(M) 0.00 0.00 0.00; F(Y) 0.80 0.21 1.56; N 1.68 0.09 -0.81; N -1.25 1.39 0.13; N -1.40 -1.29 -0.39; Al -2.59 0.14 -0.27; N 0.82 -2.60 -0.40; Al 1.73 -1.59 -1.64; Al -0.75 2.68 -1.00; Al 2.99 0.00 0.57; Al 1.15 -1.23 2.73; N(X) -0.68 -0.55 3.17; N 2.72 -1.55 1.57; N 0.46 -2.92 2.26; Al -2.50 -0.84 2.69; N 3.18 1.20 1.95; Al 1.97 2.63 2.34; Al -0.42 1.20 3.92; H(H) -0.74 -1.29 3.90; N -2.59 -2.72 2.12; N 2.09 -1.05 4.40; Al -0.06 -3.72 3.81; N -3.24 -0.21 4.37; N -0.57 0.59 5.71; Al -1.89 -0.74 5.56; N -1.43 -2.88 5.00; Al 1.15 -0.37 6.03", "rates": {"25 °C": {"free_energy_of_reaction_eV": 0.03}, "400 °C": {"free_energy_of_reaction_eV": 0.65}, "900 °C": {"free_energy_of_reaction_eV": 1.46}}}}, {"cell": 1, "atoms_M_and_X": [45, 63], "chosen_for": "being typical", "outcome": "Once put beside the bond, the molecule falls apart with no barrier. It was let go from a structure that the potential had relaxed with the molecule held together, which is no minimum, and which r²SCAN+rVV10 at 400 eV puts about 1.3 eV over the free gas. M and X stay bonded in the products.", "over_the_free_gas_and_the_bare_film_eV": {"products": {"r²SCAN+rVV10": -0.05, "r²SCAN": 0.12, "rev-vdW-DF2": 0.24, "PBE0-D3(BJ)": 0.0}}, "r²SCAN+rVV10": {"zero-point_energies_to_add_eV": {"products": 0.12}, "bare_film": {"M's_neighbours_Å": "N 1.85, N 1.86, N 1.87, N 1.89", "X's_neighbours_Å": "Al 1.86, Al 1.88, Al 2.01, Al 2.04", "angles_at_X_from_M_degrees": [84, 112, 136], "distances_Å": {"M–X": 1.86}, "Bader_charges": {"M": 2.4, "X": -2.38}, "gap_at_Γ_eV": {"r²SCAN+rVV10": 2.92, "PBE0-D3(BJ)": 4.45}}, "products": {"distances_Å": {"M–X": 1.88, "M–Y": 1.83, "Y–H": 1.94, "X–H": 1.03}, "Bader_charges": {"M": 2.44, "X": -1.94, "Y": -0.93, "H": 0.3}, "Y's_neighbours_Å": "Al 1.83, Al 2.45", "other_bonds_changed": {"parted": {"Al–N(X)": 1}}, "gap_at_Γ_eV": {"r²SCAN+rVV10": 3.02, "PBE0-D3(BJ)": 4.52}}, "atoms_about_M_in_the_products_Å": "Al(M) 0.00 0.00 0.00; F(Y) -0.88 -1.60 -0.04; N -1.01 0.67 -1.39; N(X) 1.47 -1.12 -0.31; N -0.64 0.19 1.78; N 1.37 1.37 0.47; H(H) 1.03 -1.93 0.14; Al 0.24 1.89 1.86; Al 2.62 0.03 0.75; Al -1.43 -0.93 -2.38; Al -2.34 -0.57 1.86; Al 0.40 -0.93 2.87; Al 1.60 -1.93 -1.96; N 0.24 -2.87 2.39; Al -3.31 -1.88 -0.27; N -2.33 -2.48 -1.78; N -2.78 -2.39 1.43; Al -1.40 -3.55 1.44; Al 1.97 -3.27 1.52; N 4.26 -0.03 -0.24; N 3.39 -2.85 0.13; Al 4.30 -1.74 -1.10", "rates": {"25 °C": {"free_energy_of_reaction_eV": 0.49}, "400 °C": {"free_energy_of_reaction_eV": 1.09}, "900 °C": {"free_energy_of_reaction_eV": 1.86}}}}, {"cell": 1, "atoms_M_and_X": [54, 65], "chosen_for": "being typical", "outcome": "Once put beside the bond, the molecule falls apart with no barrier. It was let go from a structure that the potential had relaxed with the molecule held together, which is no minimum, and which r²SCAN+rVV10 at 400 eV puts about 2.0 eV over the free gas. M and X stay bonded in the products.", "over_the_free_gas_and_the_bare_film_eV": {"products": {"r²SCAN+rVV10": 0.24, "r²SCAN": 0.42, "rev-vdW-DF2": 0.44, "PBE0-D3(BJ)": 0.31}}, "r²SCAN+rVV10": {"zero-point_energies_to_add_eV": {"products": 0.08}, "bare_film": {"M's_neighbours_Å": "N 1.86, N 1.89, N 1.90, N 1.98", "X's_neighbours_Å": "Al 1.85, Al 1.90, Al 1.92, Al 1.95", "angles_at_X_from_M_degrees": [112, 116, 121], "distances_Å": {"M–X": 1.9}, "Bader_charges": {"M": 2.41, "X": -2.4}, "gap_at_Γ_eV": {"r²SCAN+rVV10": 2.92, "PBE0-D3(BJ)": 4.45}}, "products": {"distances_Å": {"M–X": 2.1, "M–Y": 2.25, "Y–H": 2.8, "X–H": 1.04}, "Bader_charges": {"M": 2.42, "X": -2.09, "Y": -0.94, "H": 0.4}, "Y's_neighbours_Å": "Al 1.78, Al 1.94, Al 2.25", "other_bonds_changed": {"made": {"Al–F(Y)": 2}}, "gap_at_Γ_eV": {"r²SCAN+rVV10": 3.0, "PBE0-D3(BJ)": 4.53}}, "atoms_about_M_in_the_products_Å": "Al(M) 0.00 0.00 0.00; N 0.91 -1.60 0.06; N -0.44 0.86 -1.59; N -1.91 0.02 0.44; N(X) 0.97 1.40 1.22; F(Y) 1.90 0.08 -1.21; H(H) 0.83 2.07 0.44; Al -2.05 1.40 -0.97; Al -0.79 -0.49 -2.82; Al 1.90 -1.79 -1.75; Al 0.32 2.37 -2.32; Al 1.26 0.41 3.07; Al -0.05 2.56 2.40; Al 3.03 1.41 1.23; N 0.75 -1.45 -3.22; N 2.83 -0.20 2.27; Al 3.20 0.74 -2.23; N 0.84 3.74 -1.21; N 3.59 1.77 -0.51; N 1.77 1.73 -3.37; Al -0.54 4.25 0.00; N 3.66 -1.18 -2.32; Al 2.66 3.53 -0.91; N 0.81 1.98 3.98; N 0.13 4.33 1.80", "rates": {"25 °C": {"free_energy_of_reaction_eV": 0.75}, "400 °C": {"free_energy_of_reaction_eV": 1.33}, "900 °C": {"free_energy_of_reaction_eV": 2.09}}}}, {"cell": 2, "atoms_M_and_X": [40, 107], "chosen_for": "a low top", "outcome": "With the bond already open, the molecule falls apart. It was let go from a structure that the potential had relaxed with the molecule held together, which is no minimum, and which r²SCAN+rVV10 at 400 eV puts about 0.0 eV over the free gas. ", "over_the_free_gas_and_the_bare_film_eV": {"products": {"r²SCAN+rVV10": -1.83, "r²SCAN": -1.66, "rev-vdW-DF2": -1.47, "PBE0-D3(BJ)": -1.77}}, "r²SCAN+rVV10": {"zero-point_energies_to_add_eV": {"products": 0.13}, "bare_film": {"M's_neighbours_Å": "N 1.83, N 1.92, N 2.00, N 2.04", "X's_neighbours_Å": "Al 1.86, Al 1.88, Al 2.04, Al 2.06", "angles_at_X_from_M_degrees": [87, 114, 116], "distances_Å": {"M–X": 2.04}, "Bader_charges": {"M": 2.39, "X": -2.38}, "gap_at_Γ_eV": {"r²SCAN+rVV10": 2.69, "PBE0-D3(BJ)": 4.21}}, "products": {"distances_Å": {"M–X": 2.88, "M–Y": 1.77, "Y–H": 2.11, "X–H": 1.02}, "Bader_charges": {"M": 2.42, "X": -2.0, "Y": -0.91, "H": 0.35}, "Y's_neighbours_Å": "Al 1.77", "gap_at_Γ_eV": {"r²SCAN+rVV10": 2.83, "PBE0-D3(BJ)": 4.35}}, "atoms_about_M_in_the_products_Å": "Al(M) 0.00 0.00 0.00; F(Y) 1.49 0.22 0.93; N -0.27 -1.74 -0.48; N -0.99 0.71 1.41; N 0.00 1.48 -1.16; H(H) 1.73 -0.69 -0.95; Al -0.54 2.39 0.53; Al -0.12 -0.37 2.78; Al -1.68 -2.24 0.56; N(X) 2.44 -0.20 -1.50; Al 1.71 1.47 -1.93; Al -0.54 -1.99 -2.34; Al 1.06 -3.11 -0.65; N 2.50 -2.44 0.25; N 1.61 -1.32 3.13; Al 3.79 -0.99 -0.10; N 1.24 -2.77 -2.51; Al 2.35 -1.40 -2.89; Al 3.13 -0.12 3.15; N 4.24 -0.42 1.67; N 5.07 0.49 -0.76; N 4.16 -1.73 -3.15; Al 5.00 -0.17 -2.60", "rates": {"25 °C": {"free_energy_of_reaction_eV": -1.28}, "400 °C": {"free_energy_of_reaction_eV": -0.68}, "900 °C": {"free_energy_of_reaction_eV": 0.09}}}}], "run_times": ["r²SCAN+rVV10 relaxation of the film alone, in VASP, 3 runs (108 atoms): 117 to 207 s each on 16 vCPUs (Intel Xeon).", "a search for the reaction's paths with the learned potential PET-MAD and D3(BJ), 3 runs (110 atoms): 5,058 to 8,213 s each on 8 vCPUs (AMD EPYC, Intel Xeon).", "r²SCAN+rVV10 search for the saddle and its two sides, in VASP, with the learned potential PET-MAD choosing the steps, 6 runs (110 atoms): 365 to 6,515 s each on 16 vCPUs (AMD EPYC, Intel Xeon).", "r²SCAN+rVV10 relaxation of the products, in VASP, with the learned potential PET-MAD choosing the steps, 6 runs (110 atoms): 122 to 282 s each on 16 vCPUs (AMD EPYC, Intel Xeon).", "single points in r²SCAN+rVV10, then rev-vdW-DF2, then r²SCAN, then PBE0-D3(BJ), in VASP, 9 runs (2 to 110 atoms): 238 to 1,114 s each on 16 vCPUs (AMD EPYC, Intel Xeon).", "r²SCAN+rVV10 vibrations of the reacting atoms, by finite differences, in VASP, 12 runs (108 to 110 atoms): 340 to 1,286 s each on 16 vCPUs (AMD EPYC, Intel Xeon).", "r²SCAN+rVV10 single points with no spin, opposed spins and as a triplet, in VASP, 6 runs (110 atoms): 337 to 748 s each on 16 vCPUs (AMD EPYC, Intel Xeon).", "r²SCAN+rVV10 relaxation of the film once the gas is taken out, in VASP, with the learned potential PET-MAD choosing the steps, 6 runs (108 atoms): 213 to 427 s each on 16 vCPUs (AMD EPYC).", "r²SCAN+rVV10 relaxation and vibrations of the free gas, in VASP (2 atoms): 341 s on 16 vCPUs (Intel Xeon)."]}